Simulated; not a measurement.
{"material": "ZrO2 with Ce on 12.5% of the cation sites, as a (001) film at 0% biaxial strain", "series": ["ZrO2 with n Ce on cation sites, in a cell of 32 formula units, as a (001) film at 0% strain: the number n changes", "Fluorite oxides with 4 Ce on cation sites, in a cell of 32 formula units, as a (001) film at 0% strain: the host changes", "ZrO2 with 4 X on cation sites, in a cell of 32 formula units, as a (001) film at 0% strain: the element X changes", "ZrO2 with 4 Ce on cation sites, in a cell of 32 formula units, as a (001) film: the strain changes"], "method": "Plane-wave PAW DFT in our DFT code, with static nuclei, in a neutral periodic cell of 32 formula units, Zr28Ce4O64. Structures were searched with the learned potential PET-MAD, which also proposed the steps, and relaxed on r²SCAN+rVV10's forces at the k-point (¼, ¼, ¼). Values in r²SCAN, PBEsol and LDA are each relaxed again in that functional, on its own lattice, and HSE06's are single points on the r²SCAN+rVV10 structures. Energies, gaps and charges are taken on four k-points that include Γ, after a search for lower electronic states, which also tries spin in the main method, and in the others if the gap is narrow. A gap is between the last filled and the first empty level there, a defect's included. The smooth cutoff is centred at 570 eV, or 510 eV in HSE06. The film is a bulk cell with no surfaces, whose plane is held at this strain from the same composition's stress-free polar phase (positive is tensile). It can stretch and shear out of that plane. The polar phase's long axis is a, its polar and spacer layers alternate along b, and its polar axis is c. Space groups are those of the pure oxides. Each phase was tested for a plateau by relaxing its atoms further, towards 0.001 eV/Å, and then its cell if they moved, and any fall of over 0.5 meV per formula unit was kept. The cations are in one fixed quasi-random arrangement. Coordinations are Hoppe's effective ones, with their weighted bond lengths. The search for the tetragonal phase leans against forms in which Hf and Zr lose their eighth bond, and of two searches for a sevenfold phase, one that keeps it whole is preferred to one that half collapses. Each rival phase is clamped to the same plane, in the lowest of the orientations that fit it best. The polar phase has the film's named orientation, and is listed again in its own lowest one, which is the fair match for its rivals. Lattices are in the first one's axes. The orientations that are tried follow the pure phase's shape and symmetry, so with dopants or vacancies an untried one can lie lower. The other methods keep the main one's orientations, which needn't be their lowest, as the functionals differ in how far they favour a denser one. A phase that wasn't found may last in an orientation that fits less well. Two cells' levels are lined up by the mean electrostatic potential at their O atoms. There is no vibrational, surface or interface energy.", "known_errors": ["The checks against measurements give mean differences, for r²SCAN+rVV10 unless another method is named. Our marks were set beforehand. A value's is in brackets, and changes between compositions or stresses have to be within 50% of their size, with 80% going the right way.", "The polar phase's lattice constants, against measured ones of HfO2 with Ce, Y or Zr and of ZrO2: 0.6% off on 16 values (mark 1%). This met our marks.", "The HSE06 gap, against a film of Hf0.5Zr0.5O2: 6% too high on 1 value (mark 10%). This met our marks.", "The tetragonal phase's energy over the monoclinic's at 0 K, against the heats of that change in hot HfO2 and ZrO2: 28% too high on 2 values (mark 30%); the change is 98% off. This missed our marks.", "Whether the dopants with which one lab found a high remanent polarisation (Y, La, Sr, Ba, Nd, Sm and Er) favour polar over monoclinic HfO2, at 6.25%, more than those with a low one (Al, Ga, In, Mg, Co and Ni): 42 of 42 pairs go the right way. This met our marks. The order within either group wasn't tested.", "Which way HfO2's phases move with more Y, Sr, Ba, Mg or Ce, against experiment: 5 of 6 go the right way. This met our marks. The wrong one is Mg's.", "Other dopants weren't checked, nor the effects of vacancies or strain.", "VASP's r²SCAN+rVV10 differs by 6% on 23 energies (of 36 meV per formula unit on average).", "In undoped crystals, on 33 energies (of 47 meV per formula unit on average), the differences from the RPA are 6% for r²SCAN+rVV10, 33% for r²SCAN, 13% for PBEsol, 35% for LDA and 50% for HSE06.", "A doped cell's stress-free phases are searched twice, the second time harder. So a lower form may remain.", "Another quasi-random arrangement of the dopants changed 84 energies between phases by 24% on average, and 28 meV per formula unit at most."], "energy_over_the_polar_phase_meV_per_formula_unit": {"monoclinic (P2₁/c)": {"r²SCAN+rVV10": -3.0, "r²SCAN": -16.6, "PBEsol": -20.7, "LDA": -6.4, "HSE06": -28.2, "methods_agree_on_the_sign": "yes"}, "antipolar orthorhombic (Pbca)": {"r²SCAN+rVV10": -3.7, "r²SCAN": 0.6, "PBEsol": -1.2, "LDA": -3.0, "HSE06": 3.0, "methods_agree_on_the_sign": "no"}, "tetragonal (P4₂/nmc)": {"r²SCAN+rVV10": 13.4, "r²SCAN": 17.6, "PBEsol": 11.9, "LDA": -2.4, "HSE06": 20.3, "methods_agree_on_the_sign": "no"}, "best-oriented polar": {"r²SCAN+rVV10": 0.0, "r²SCAN": 0.0, "PBEsol": 0.0, "LDA": 0.0, "HSE06": 0.0, "methods_agree_on_the_sign": "too close to tell"}}, "lowest_of_these": {"r²SCAN+rVV10": "antipolar or monoclinic (within 2 meV)", "r²SCAN": "monoclinic", "PBEsol": "monoclinic", "LDA": "monoclinic", "HSE06": "monoclinic"}, "changes": {"from": "ZrO2 with Ce on 12.5% of the cation sites, stress-free", "the monoclinic (P2₁/c) phase's energy over that of the polar phase in the film's named orientation, in meV per formula unit": {"r²SCAN+rVV10": 4.3, "r²SCAN": 8.7, "PBEsol": 6.9, "LDA": 5.4, "HSE06": 14.5, "methods_agree_on_the_sign": "yes"}, "the antipolar orthorhombic (Pbca) phase's energy over that of the polar phase in the film's named orientation, in meV per formula unit": {"r²SCAN+rVV10": 0.9, "r²SCAN": 1.2, "PBEsol": 0.7, "LDA": 0.4, "HSE06": 1.1, "methods_agree_on_the_sign": "too close to tell"}, "the tetragonal (P4₂/nmc) phase's energy over that of the polar phase in the film's named orientation, in meV per formula unit": {"r²SCAN+rVV10": 6.2, "r²SCAN": 4.4, "PBEsol": 7.8, "LDA": 13.7, "HSE06": 5.5, "methods_agree_on_the_sign": "yes"}, "the polar phase's gap, in eV": {"r²SCAN+rVV10": 0.0, "r²SCAN": 0.0, "PBEsol": 0.0, "LDA": 0.0, "HSE06": 0.0, "methods_agree_on_the_sign": "too close to tell"}, "the polar phase's last filled and first empty levels, in eV": {"HSE06": [0.0, 0.0]}}, "phases": {"polar orthorhombic (Pca2₁)": {"search": "PET-MAD relaxed 17 starts, of which 17 kept this phase, and r²SCAN+rVV10 refined 1.", "r²SCAN+rVV10": {"a_b_c_A": [5.307, 5.112, 5.141], "angles_deg": [89.6, 90.0, 90.0], "volume_per_cation_site_A3": 34.87, "by_element": {"Ce": {"coordination": 6.8, "bond_A": 2.273, "bader_charge_e": 2.41}, "Zr": {"coordination": 6.7, "bond_A": 2.15, "bader_charge_e": 2.69}, "O": {"coordination": 3.4, "bond_A": 2.16, "bader_charge_e": -1.33}}, "mean_anion_shifts_from_fluorite_A": {"tetragonal_along_a": 0.344, "polar_along_c": 0.263, "antipolar_along_c": 0.261}, "mean_stress_in_the_plane_GPa": 0.0, "rms_shift_from_the_pure_phase_A": 0.1}, "r²SCAN": {"a_b_c_A": [5.323, 5.123, 5.155], "angles_deg": [89.6, 90.0, 90.0]}, "PBEsol": {"a_b_c_A": [5.29, 5.102, 5.129], "angles_deg": [89.6, 90.0, 90.0]}, "LDA": {"a_b_c_A": [5.243, 5.068, 5.092], "angles_deg": [89.6, 90.0, 90.0]}, "gap_eV": {"r²SCAN+rVV10": 2.3, "r²SCAN": 2.27, "PBEsol": 2.03, "LDA": 2.08, "HSE06": 3.87}}, "monoclinic (P2₁/c)": {"search": "PET-MAD relaxed 20 starts, of which 20 kept this phase, and r²SCAN+rVV10 refined 4.", "r²SCAN+rVV10": {"a_b_c_A": [5.307, 5.112, 5.318], "angles_deg": [98.2, 90.0, 90.0], "volume_per_cation_site_A3": 35.7, "by_element": {"Ce": {"coordination": 6.7, "bond_A": 2.255, "bader_charge_e": 2.41}, "Zr": {"coordination": 6.7, "bond_A": 2.146, "bader_charge_e": 2.68}, "O": {"coordination": 3.4, "bond_A": 2.156, "bader_charge_e": -1.32}}, "mean_stress_in_the_plane_GPa": -1.1}, "r²SCAN": {"a_b_c_A": [5.323, 5.123, 5.362], "angles_deg": [98.5, 90.0, 90.0]}, "PBEsol": {"a_b_c_A": [5.29, 5.102, 5.335], "angles_deg": [98.7, 90.0, 90.0]}, "LDA": {"a_b_c_A": [5.243, 5.068, 5.28], "angles_deg": [98.6, 90.0, 90.0]}, "gap_eV": {"r²SCAN+rVV10": 2.48, "r²SCAN": 2.45, "PBEsol": 2.22, "LDA": 2.26, "HSE06": 4.06}, "last_filled_and_first_empty_levels'_shifts_from_the_polar_phase_eV": {"HSE06": [-0.11, 0.09]}}, "antipolar orthorhombic (Pbca)": {"search": "PET-MAD relaxed 18 starts, of which 18 kept this phase, and r²SCAN+rVV10 refined 2.", "r²SCAN+rVV10": {"a_b_c_A": [5.307, 5.112, 5.093], "angles_deg": [89.7, 90.0, 90.0], "volume_per_cation_site_A3": 34.54, "by_element": {"Ce": {"coordination": 6.8, "bond_A": 2.269, "bader_charge_e": 2.41}, "Zr": {"coordination": 6.8, "bond_A": 2.154, "bader_charge_e": 2.69}, "O": {"coordination": 3.4, "bond_A": 2.162, "bader_charge_e": -1.33}}, "mean_stress_in_the_plane_GPa": -0.5}, "r²SCAN": {"a_b_c_A": [5.323, 5.123, 5.105], "angles_deg": [89.7, 90.0, 90.0]}, "PBEsol": {"a_b_c_A": [5.29, 5.102, 5.084], "angles_deg": [89.7, 90.0, 90.0]}, "LDA": {"a_b_c_A": [5.243, 5.068, 5.051], "angles_deg": [89.7, 90.0, 90.0]}, "gap_eV": {"r²SCAN+rVV10": 2.43, "r²SCAN": 2.38, "PBEsol": 2.14, "LDA": 2.2, "HSE06": 3.99}, "last_filled_and_first_empty_levels'_shifts_from_the_polar_phase_eV": {"HSE06": [-0.12, 0.0]}}, "tetragonal (P4₂/nmc)": {"search": "PET-MAD relaxed 17 starts, of which 17 kept this phase, and r²SCAN+rVV10 refined 1.", "r²SCAN+rVV10": {"a_b_c_A": [5.307, 5.112, 5.12], "angles_deg": [90.0, 89.9, 90.0], "volume_per_cation_site_A3": 34.72, "by_element": {"Ce": {"coordination": 7.4, "bond_A": 2.296, "bader_charge_e": 2.41}, "Zr": {"coordination": 6.4, "bond_A": 2.154, "bader_charge_e": 2.69}, "O": {"coordination": 3.2, "bond_A": 2.169, "bader_charge_e": -1.33}}, "mean_stress_in_the_plane_GPa": 1.6, "rms_shift_from_the_pure_phase_A": 0.07, "share_of_Hf_and_Zr_with_eight_bonds_of_those_that_vacancies_allow": 1}, "r²SCAN": {"a_b_c_A": [5.323, 5.123, 5.133], "angles_deg": [90.0, 89.8, 90.0]}, "PBEsol": {"a_b_c_A": [5.29, 5.102, 5.104], "angles_deg": [90.0, 89.9, 90.0]}, "LDA": {"a_b_c_A": [5.243, 5.068, 5.06], "angles_deg": [90.0, 89.9, 90.0]}, "gap_eV": {"r²SCAN+rVV10": 2.6, "r²SCAN": 2.55, "PBEsol": 2.3, "LDA": 2.37, "HSE06": 4.11}, "last_filled_and_first_empty_levels'_shifts_from_the_polar_phase_eV": {"HSE06": [-0.19, 0.05]}}, "best-oriented polar": {"search": "PET-MAD relaxed 18 starts, of which 18 kept this phase, and r²SCAN+rVV10 refined 2.", "r²SCAN+rVV10": {"a_b_c_A": [5.307, 5.112, 5.141], "angles_deg": [89.6, 90.0, 90.0], "volume_per_cation_site_A3": 34.87, "by_element": {"Ce": {"coordination": 6.8, "bond_A": 2.273, "bader_charge_e": 2.41}, "Zr": {"coordination": 6.7, "bond_A": 2.15, "bader_charge_e": 2.69}, "O": {"coordination": 3.4, "bond_A": 2.16, "bader_charge_e": -1.33}}, "mean_stress_in_the_plane_GPa": 0.0}, "r²SCAN": {"a_b_c_A": [5.323, 5.123, 5.155], "angles_deg": [89.6, 90.0, 90.0]}, "PBEsol": {"a_b_c_A": [5.29, 5.102, 5.129], "angles_deg": [89.6, 90.0, 90.0]}, "LDA": {"a_b_c_A": [5.243, 5.068, 5.092], "angles_deg": [89.6, 90.0, 90.0]}, "gap_eV": {"r²SCAN+rVV10": 2.3, "r²SCAN": 2.27, "PBEsol": 2.03, "LDA": 2.08, "HSE06": 3.87}, "last_filled_and_first_empty_levels'_shifts_from_the_polar_phase_eV": {"HSE06": [0.0, 0.0]}}, "non-polar orthorhombic (Pbcn)": {"not_found": "It wasn't found without stress, so it wasn't tried as a film."}}, "r²SCAN+rVV10_structure_of_the_polar_phase": {"cell_A": [[10.613, 0.0, 0.0], [0.0, 10.225, 0.0], [0.005, 0.066, 10.283]], "fractional_positions": {"Ce": "0.0098 0.0006 0.0053; 0.2411 0.5008 0.2553; 0.5094 0.5026 0.5061; 0.4913 0.7528 0.7581", "Zr": "0.0137 0.0085 0.4986; 0.9833 0.2442 0.2516; 0.9843 0.2440 0.7500; 0.0154 0.5089 0.9972; 0.0127 0.5094 0.5036; 0.9836 0.7377 0.2511; 0.9845 0.7415 0.7459; 0.2366 0.0077 0.2520; 0.2310 0.0118 0.7477; 0.2644 0.2387 0.9932; 0.2640 0.2380 0.4994; 0.2338 0.5105 0.7497; 0.2644 0.7399 0.0042; 0.2634 0.7486 0.5024; 0.5179 0.0103 0.9998; 0.5161 0.0132 0.4944; 0.4840 0.2377 0.2418; 0.4850 0.2386 0.7502; 0.5142 0.5033 0.0014; 0.4873 0.7460 0.2505; 0.7356 0.0089 0.2496; 0.7366 0.0122 0.7454; 0.7653 0.2453 0.0008; 0.7681 0.2421 0.4977; 0.7343 0.5098 0.2490; 0.7393 0.5056 0.7521; 0.7642 0.7371 0.9981; 0.7654 0.7437 0.4978", "O": "0.1381 0.1437 0.1277; 0.1146 0.1455 0.3757; 0.1329 0.1456 0.6243; 0.1188 0.1480 0.8709; 0.0646 0.4048 0.1725; 0.1746 0.4064 0.4417; 0.0675 0.4115 0.6833; 0.1828 0.4085 0.9278; 0.1281 0.6485 0.1230; 0.1113 0.6460 0.3804; 0.1331 0.6461 0.6261; 0.1142 0.6420 0.8735; 0.0723 0.9063 0.1937; 0.1832 0.9154 0.4344; 0.0647 0.9109 0.6777; 0.1838 0.9026 0.9216; 0.3855 0.1016 0.1217; 0.3661 0.1082 0.3722; 0.3845 0.1120 0.6208; 0.3660 0.1046 0.8710; 0.3236 0.3345 0.1610; 0.4143 0.3456 0.4028; 0.3255 0.3492 0.6674; 0.4325 0.3391 0.9234; 0.3925 0.6132 0.1246; 0.3650 0.6236 0.3776; 0.3740 0.6131 0.6297; 0.3625 0.6046 0.8816; 0.3160 0.8408 0.1834; 0.4339 0.8486 0.4283; 0.3156 0.8524 0.6734; 0.4273 0.8451 0.9434; 0.6348 0.1423 0.1224; 0.6150 0.1456 0.3713; 0.6364 0.1511 0.6226; 0.6149 0.1415 0.8738; 0.5672 0.4078 0.1767; 0.6825 0.4039 0.4224; 0.5740 0.4058 0.6920; 0.6835 0.4070 0.9317; 0.6365 0.6435 0.1270; 0.6202 0.6505 0.3735; 0.6440 0.6402 0.6272; 0.6203 0.6342 0.8823; 0.5720 0.9098 0.1762; 0.6836 0.9113 0.4243; 0.5713 0.9233 0.6690; 0.6752 0.8994 0.9155; 0.8798 0.1155 0.1314; 0.8653 0.1073 0.3766; 0.8859 0.1091 0.6248; 0.8588 0.1137 0.8723; 0.8170 0.3454 0.1776; 0.9318 0.3441 0.4258; 0.8217 0.3451 0.6723; 0.9322 0.3425 0.9262; 0.8833 0.6073 0.1247; 0.8645 0.6075 0.3751; 0.8860 0.6096 0.6253; 0.8664 0.6030 0.8753; 0.8249 0.8503 0.1659; 0.9312 0.8429 0.4258; 0.8167 0.8449 0.6731; 0.9253 0.8329 0.9179"}}, "run_times": ["one phase's search with PET-MAD, and its r²SCAN+rVV10 relaxations in our DFT code, 5 runs (96 atoms): 202 to 486 s each on 4 vCPUs (AMD EPYC).", "one phase's search with PET-MAD, and its r²SCAN+rVV10 relaxations in our DFT code, 5 runs (96 atoms): 150 to 387 s each on 8 vCPUs (AMD EPYC).", "tighter r²SCAN+rVV10 relaxations of the phases in our DFT code, 6 runs (96 atoms): 51 to 97 s each on 8 vCPUs (AMD EPYC, AMD EPYC 9755, Intel Xeon 6975P-C).", "one phase's r²SCAN+rVV10 relaxations in our DFT code as a clamped film, with starts and steps from PET-MAD, 5 runs (96 atoms): 203 to 390 s each on 8 vCPUs (AMD EPYC, AMD EPYC 9755, Intel Xeon).", "r²SCAN+rVV10 single points in our DFT code, with a search for lower electronic states and Bader charges (96 atoms): 1,782 s on 8 vCPUs (AMD EPYC 9755).", "the phases, bands and saddle relaxed again in r²SCAN, in our DFT code, with steps from PET-MAD (96 atoms): 1,650 s on 8 vCPUs (AMD EPYC 9755).", "tighter r²SCAN relaxations of the phases in our DFT code (96 atoms): 340 s on 8 vCPUs (AMD EPYC 9755).", "r²SCAN single points in our DFT code, with a search for lower electronic states (96 atoms): 999 s on 8 vCPUs (AMD EPYC 9755).", "the phases, bands and saddle relaxed again in PBEsol, in our DFT code, with steps from PET-MAD (96 atoms): 1,296 s on 8 vCPUs (AMD EPYC 9755).", "tighter PBEsol relaxations of the phases in our DFT code (96 atoms): 184 s on 8 vCPUs (AMD EPYC 9755).", "PBEsol single points in our DFT code, with a search for lower electronic states (96 atoms): 464 s on 8 vCPUs (AMD EPYC 9755).", "the phases, bands and saddle relaxed again in LDA, in our DFT code, with steps from PET-MAD (96 atoms): 1,292 s on 8 vCPUs (AMD EPYC 9755).", "tighter LDA relaxations of the phases in our DFT code (96 atoms): 152 s on 8 vCPUs (AMD EPYC 9755).", "LDA single points in our DFT code, with a search for lower electronic states (96 atoms): 530 s on 8 vCPUs (AMD EPYC 9755).", "HSE06 single points in our DFT code, with a search for lower electronic states (96 atoms): 93 s on one H100."]}